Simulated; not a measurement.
{"formula": "Cr3Ir", "space_group": "Pm-3n", "property": "relaxed structure and ground state", "method": {"name": "r²SCAN+rVV10", "program": "dft", "spin_orbit_shift_from": {"band gap": "r²SCAN+rVV10+SOC", "formation energy": "r²SCAN+rVV10+SOC"}, "in_general": "The crystal is relaxed with density functional theory in a plane-wave PAW code, using r²SCAN+rVV10, with spin. That is r²SCAN, a meta-GGA functional, with the nonlocal rVV10 term for dispersion forces. DFT starts from a learned potential's guess (PET-MAD or PET-OMat) where that lies near the starting structure, and from the starting structure too where the guess goes far. A few collinear magnetic orders are tried wherever a moment survives, and the relaxation keeps the starting symmetry unless such an order lowers it. All this is at 0 K, for perfectly ordered crystals, without zero-point energy, spin–orbit coupling or a Hubbard U.", "caveats": ["In our tests, without rVV10, r²SCAN made most magnetic metals' net moments too large, a few by over half. A weak moment can be several times too large, and even a large one may not be real.", "r²SCAN puts the magnetic metals Cr, Fe and Co too low in energy beside many of their compounds, so one that has been made can seem unstable, most of all where that element is among its competing phases. In our tests, the formation energies of CoSb, Co₂P, Zr₂Co, HfCo₂, FeGe, FeSi and Cr₃Si lay about 0.1 to 0.2 eV per atom above measured ones, but those of Pt's alloys with Cr or Fe (CrPt₃, FePt, FePt₃ and Fe₃Pt) lay about as far below."]}, "notes": ["r²SCAN puts the magnetic metals Cr, Fe and Co too low in energy beside many of their compounds, so one that has been made can seem unstable, most of all where that element is among its competing phases. In our tests, the formation energies of CoSb, Co₂P, Zr₂Co, HfCo₂, FeGe, FeSi and Cr₃Si lay about 0.1 to 0.2 eV per atom above measured ones, but those of Pt's alloys with Cr or Fe (CrPt₃, FePt, FePt₃ and Fe₃Pt) lay about as far below.", "In our tests, without rVV10, r²SCAN made most magnetic metals' net moments too large, a few by over half. A weak moment can be several times too large, and even a large one may not be real."], "values": {"volume_Å3_per_atom": 12.94, "density_g_per_cm3": 11.17, "formation_energy_eV_per_atom": -0.033, "cohesive_energy_eV_per_atom": 4.74, "band_gap_eV": 0.0, "formation_energy_with_spin_orbit_eV_per_atom": -0.04, "band_gap_with_spin_orbit_eV": 0.0, "magnetic_order": "antiferromagnetic", "net_spin_moment_μB_per_formula_unit": 0.0, "largest_atomic_spin_moment_μB": 1.96}, "structure": {"cell": {"a": 4.695}, "sites": [["Cr", "6c", 0.25, 0, 0.5], ["Ir", "2a", 0, 0, 0]], "relaxed_in": "r²SCAN+rVV10", "starting_structure": "a measured one from the Crystallography Open Database", "before_relaxation": {"space_group": "Pm-3n", "cell": {"a": 4.685}, "sites": [["Cr", "6c", 0.25, 0, 0.5], ["Ir", "2a", 0, 0, 0]]}}, "measured": ["Measured at an unlisted temperature: a = 4.685 Å (Flükiger et al., Journal of Physics and Chemistry of Solids 32, 459, 1971; COD 1524369). The relaxed volume is 0.6% larger."], "notes_on_the_results": {"notes": ["Relaxed Cr₃Ir: space group Pm-3n, 8 atoms in the primitive cell, 12.94 Å³ per atom, 11.17 g/cm³", "Neighbours: Cr has 10 Cr (2 at 2.35 and 8 at 2.88 Å) and 4 Ir at 2.62 Å. Ir has 12 Cr at 2.62 Å [icosahedron].", "Formation energy: −0.033 eV per atom, from antiferromagnetic bcc Cr (space group Im-3m) and fcc Ir (space group Fm-3m).", "Magnetism: antiferromagnetic, with no net moment. Spins are opposed in all of the Cr–Cr pairs at 2.35 Å and in half at 2.88 Å. The spins form alternating (111) layers, 1.4 Å apart. The moments within atomic spheres, whose radii are about 0.4 of each atom's shortest bond and so grow with it, are Cr ±1.96 μB.", "This is the lowest state found from 24 collinear starts. On one structure close to the final one, rougher runs with fewer k-points give the states these energies in meV per Cr, by the share of Cr–Cr pairs that are opposed: this order (all at 2.35 Å and half at 2.88 Å), −235; 2/3 at 2.35 Å and 2/3 at 2.88 Å, −135; half at 2.35 Å and half at 2.88 Å, −118; 1/3 at 2.35 Å and 1/3 at 2.88 Å, −80; parallel (0.9 μB on Cr), 0. With each relaxed and with the full k-points, this state lies 214 meV per Cr below parallel spins. The list leaves out further states, from −45 up.", "This order strains the crystal by up to 1.1%, which is averaged out in the structure above.", "Band gap (r²SCAN+rVV10): none, so it is a metal. The density of states at the Fermi level, averaged over about 0.1 eV, is 0.88 per eV per atom.", "In r²SCAN+rVV10 it is a metal with spin–orbit coupling and without it. The coupling lowers the density of states at the Fermi level by 0.02 per eV per atom, to 0.86.", "Spin moments in μB with the coupling (and without it, on the same k-mesh), given without their signs, and started from the ground state's own along c: Cr 1.95 (1.95). Orbital moments aren't counted.", "In r²SCAN+rVV10 the coupling lowers the formation energy by 0.007 eV per atom, to −0.040."]}, "run_times": {"this_calculation": ["r²SCAN+rVV10 single point, 22 runs (8 atoms): from 4 s (500 k-points, light settings) to 43 s (500 k-points, spin-polarised, light settings) on 4 vCPUs (AMD EPYC), summing to 4.9 min.", "r²SCAN+rVV10 single point, 14 runs (spin-polarised): from 6 s (8 atoms, 500 k-points, light settings) to 27 s (16 atoms, 250 k-points, light settings) on 16 vCPUs, summing to 3.2 min.", "r²SCAN+rVV10 relaxation, 9 runs (spin-polarised): from 6 s (8 atoms, 500 k-points, 6 steps) to 35 s (16 atoms, 6×6×6 k-mesh, 6 steps) on 16 vCPUs, summing to 2.0 min.", "r²SCAN+rVV10 single point with band energies (8 atoms, 864 k-points, bands at 213 k-points, spin-polarised): 20 s on 16 vCPUs (AMD EPYC).", "r²SCAN+rVV10 single point with density of states (8 atoms, 6×6×6 k-mesh, 12×12×12 k-mesh for the density of states, spin-polarised): 13 s on 16 vCPUs (Intel Xeon).", "r²SCAN+rVV10+SOC single point with density of states (8 atoms, 6×6×6 k-mesh, 12×12×12 k-mesh for the density of states): 8.0 min on 16 vCPUs (Intel Xeon).", "Together these used 4.0 vCPU-hours."]}}